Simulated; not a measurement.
{"formula": "Ca2Mn(BO3)2", "space_group": "P-1", "property": "magnetic ground state among collinear orders", "method": {"name": "r²SCAN+U (U = 1.7 eV on Mn)", "program": "dft", "known_error": "On oxides and halides with a U in our tests, it told rightly whether a magnet has a net moment or is an antiferromagnet in 158 of 184, missed measured ordered moments by 0.3 μB on average, and gave an order to 10 of 11 that really have none. Its competing phases and elements may have used any of our builds. Put on one zero, their energies agreed within 0.13 meV per atom in nine of ten, but about one magnetic run in fifty ended in another state."}, "notes": ["The moments are spins alone, and a site's is that within a sphere whose radius is about 0.4 of its atom's shortest bond.", "In our tests on oxides of divalent Mn or Ni, the gap in r²SCAN with a U was mostly too narrow, by up to 1.8 eV."], "caution": "Some of these results are doubtful; see the notes after them.", "values": {"magnetic_order": "antiferromagnetic", "kind_of_order_is_decided_in_this_method": true, "net_moment_μB_per_formula_unit": 0.0, "site_moments_μB": {"Mn": [4.23, -4.23]}, "list_of_orders": [{"order": "the ground state's order (spins opposed in all of the Mn–Mn pairs at 5.05 Å, half at 5.11 Å, all at 6.01 Å and none at 6.16 Å)", "energy_meV_per_magnetic_atom": -5.9}, {"order": "spins opposed in none of the Mn–Mn pairs at 5.05 Å, all at 5.11 Å, half at 6.01 Å and all at 6.16 Å", "energy_meV_per_magnetic_atom": -5.8}, {"order": "spins opposed in all of the Mn–Mn pairs at 5.05 Å, half at 5.11 Å, none at 6.01 Å and all at 6.16 Å", "energy_meV_per_magnetic_atom": -5.1}, {"order": "spins opposed in none of the Mn–Mn pairs at 5.05 Å, all at 5.11 Å, half at 6.01 Å and none at 6.16 Å", "energy_meV_per_magnetic_atom": -5.0}, {"order": "parallel spins", "energy_meV_per_magnetic_atom": 0}]}, "structure": {"cell": {"a": 5.049, "b": 5.107, "c": 6.015, "alpha": 113.35, "beta": 91.77, "gamma": 119.53}, "sites": [["Ca", "2i", 0.2751, 0.4695, 0.6821], ["Mn", "1a", 0, 0, 0], ["B", "2i", 0.3394, 0.7912, 0.2468], ["O", "2i", 0.1923, 0.5134, 0.2931], ["O", "2i", 0.2209, 0.9966, 0.3086], ["O", "2i", 0.4241, 0.1557, 0.8671]], "relaxed_in": "r²SCAN+U (U = 1.7 eV on Mn)", "starting_structure": "a calculated one from the Alexandria database"}, "ground_state": {"method": "r²SCAN+U", "program": "dft", "energy_above_hull_meV_per_atom": 24}, "notes_on_the_results": {"notes": ["By their coarse meshes of k-points, the list's energies can be several meV off.", "Spins are opposed in all of the Mn–Mn pairs at 5.05 Å and in half at 5.11 Å. The spins form alternating (1 −1 1) layers, 3.8 Å apart.", "This is the lowest state found from eight collinear starts. The list's distances and energies, per Mn, are from rougher runs with fewer k-points, on the structure relaxed from parallel spins. With the full k-points, and relaxed only where that promised a gain, this state lies 5.9 meV per Mn below parallel spins. Relaxing this order promised next to no gain, so its structure is the one to which the parallel start relaxed. The list leaves out further states, from −1.8 up."]}}